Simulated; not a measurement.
{"formula": "HfTa2Te6", "space_group": "C2/m", "property": "relaxed structure and formation energy", "method": {"name": "r²SCAN+rVV10", "program": "dft", "known_error": "On layered crystals in our tests, it missed measured formation enthalpies by 0.08 eV per atom and volumes by 1.9% on average. Its competing phases and elements may have used any of our builds. Put on one zero, their energies agreed within 0.13 meV per atom in nine of ten, but about one magnetic run in fifty ended in another state."}, "notes": ["A learned potential took the relaxation's first steps, and DFT finished it. No distortion of lower symmetry was looked for, except any that an order of spins or orbitals brings, so the crystal may be unstable against one.", "The values with spin–orbit coupling rest on a further run, with no atom moved and the spins started along c. All the others leave it out.", "The hull is built from a list of measured and predicted phases of these elements, in the same method. Most of those were relaxed by a learned potential and then loosely by DFT, which in a few left the potential's cell as it was.", "In our tests the cohesive energies of 22 transition metals missed by 0.4 eV per atom on average, and a compound carries its elements' errors in proportion.", "The states at the Fermi level are averaged over about 0.1 eV.", "A label such as Te1 counts that element's sites, in the structure's order.", "The formation energy is relative to hcp Hf, bcc Ta and trigonal Te.", "Our list of phases has no other structure of this formula, so none was compared."], "caution": "Some of these results are doubtful; see the notes after them.", "structure": {"cell": {"a": 15.1, "b": 3.779, "c": 9.521, "beta": 110.59}, "sites": [["Hf", "2a", 0, 0, 0], ["Ta", "4i", 0.3232, 0, 0.6475], ["Te", "4i", 0.031, 0, 0.3145], ["Te", "4i", 0.3131, 0, 0.3535], ["Te", "4i", 0.3533, 0, 0.9644]], "relaxed_in": "r²SCAN+rVV10", "before_relaxation": {"source": "a calculated one, made by putting other elements into a structure from the Materials Project or the Crystallography Open Database and relaxing it with the learned potential PET-OMat", "space_group": "C2/m", "cell": {"a": 15.65, "b": 3.77, "c": 9.682, "beta": 113.12}, "sites": [["Hf", "2a", 0, 0, 0], ["Ta", "4i", 0.3203, 0, 0.6433], ["Te", "4i", 0.0352, 0, 0.3146], ["Te", "4i", 0.3116, 0, 0.3512], ["Te", "4i", 0.3556, 0, 0.963]]}}, "values": {"formation_energy_eV_per_atom": -0.571, "energy_above_hull_meV_per_atom": 41, "cohesive_energy_eV_per_atom": 4.84, "band_gap_eV": 0.0, "states_at_fermi_level_per_eV_per_atom": 0.51, "unenhanced_sommerfeld_coefficient_mJ_per_K2_per_mol_of_atoms": 1.21, "density_g_per_cm3": 8.53, "volume_Å3_per_atom": 28.25, "magnetic_order": "ferromagnetic", "kind_of_order_is_decided_in_this_method": false, "net_moment_μB_per_formula_unit": 0.64, "formation_energy_with_spin_orbit_eV_per_atom": -0.568, "band_gap_with_spin_orbit_eV": 0.0, "dimensions_of_bonding": 2, "is_polar": false, "nearest_neighbours_Å": {"Ta–Te": 2.75, "Hf–Te": 2.84}, "neighbours": {"Hf": "6 Te (4 at 2.84 and 2 at 2.86 Å) and 2 Hf at 3.78 Å [HfTe₆ octahedron, angles 83 to 97°]", "Ta": "6 Te at 2.75 to 2.89 Å and 2 Ta at 3.46 Å [TaTe₆ octahedron, angles 81 to 103°]", "Te1": "2 Ta at 2.83 Å and 1 Hf at 2.86 Å", "Te2": "3 Ta (1 at 2.75 and 2 at 2.79 Å)", "Te3": "2 Hf at 2.84 Å and 1 Ta at 2.89 Å"}, "shortest_distances_of_other_pairs_Å": {"Hf–Ta": 3.96}, "lowest_mixture_of_other_formulas": [{"formula": "TaTe2", "space_group": "C2/m", "share_of_atoms": 0.667, "formation_energy_eV_per_atom": -0.428, "structure_is_from": "the Materials Project"}, {"formula": "HfTe2", "space_group": "P-3m1", "share_of_atoms": 0.333, "formation_energy_eV_per_atom": -0.981, "structure_is_from": "the Materials Project"}], "energy_above_that_mixture_meV_per_atom": 41}, "notes_on_the_results": {"notes": ["Through its 6 Te, Hf shares edges with 2 Hf and 4 Ta. Through its 6 Te, Ta shares edges with 2 Hf and 4 Ta.", "The strongest bonds, judged by their lengths, form layers, and the shortest contact between those is Te–Te at 3.91 Å.", "The magnetic order is undecided, since the lowest states are too close to rank with confidence. DFT often gives a metal weak moments that the real one lacks, so this one's may not be real.", "Its states at the Fermi level have no value with spin–orbit coupling, since the ground state and the further runs with it and without it don't all have the same net moment, which may or may not be the coupling's doing."]}, "run_times": {"relaxation_and_ground_state": ["r²SCAN+rVV10 single point, 11 runs: from 15 s (9 atoms, 120 k-points, light settings) to 3.9 min (18 atoms, 72 k-points, spin-polarised, light settings) on 4 vCPUs, summing to 16 min.", "r²SCAN+rVV10 single point, 8 runs (spin-polarised, light settings): from 8 s (9 atoms, 120 k-points) to 39 s (18 atoms, 60 k-points) on 16 vCPUs (AMD EPYC), summing to 2.7 min.", "r²SCAN+rVV10 relaxation, 7 runs: from 20 s (9 atoms, 144 k-points, 8 steps) to 2.7 min (18 atoms, 90 k-points, spin-polarised, 12 steps) on 16 vCPUs (AMD EPYC), summing to 8.2 min.", "r²SCAN+rVV10 single point with band energies (9 atoms, 441 k-points, bands at 268 k-points, spin-polarised): 43 s on 16 vCPUs (AMD EPYC).", "r²SCAN+rVV10 single point with density of states (9 atoms, 81 k-points, 648-point k-mesh for the density of states, spin-polarised): 14 s on 16 vCPUs (AMD EPYC).", "r²SCAN+rVV10+SOC single point with density of states (9 atoms, 81 k-points, 648-point k-mesh for the density of states): 63 s on 16 vCPUs (AMD EPYC).", "Together these used 4.5 vCPU-hours."]}}